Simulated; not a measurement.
{"material": "amorphous La₉₀Al₁₀ oxynitride with 20% N", "family": "amorphous high-κ oxides", "design": {"base": "La", "second": "Al", "second_percent": 10, "third": null, "third_percent": 0, "fourth": null, "fourth_percent": 0, "nitrogen": 20}, "nominal_atomic_percent": {"Al": 4.23, "La": 38.08, "N": 11.54, "O": 46.15}, "method": "One cell of this glass, which learned potentials quenched from the melt and DFT then relaxed. One cell's values scatter about the glass's. Springs kept the hot anions from pairing. So fast a quench leaves more disorder than a real glass has, and the composition may really crystallise or unmix. VASP then calculated the cells in r²SCAN+rVV10 at one k-point, without spin. A cell counts as relaxed if no force is over 0.15 eV/Å. A learned potential proposes how the ions follow a strain or a field, and directions in which it slides are pinned. That can leave one cell's modulus a fifth too high. The moduli are Voigt's averages, an upper bound. Neighbours are counted within 1.32 times the cation's usual distance to its three nearest anions, and their means are over the cations. The mean bond length averages each kind of bond's median. The formation energy is from the elements' crystals and molecules, whose runs had their own cutoff and k-meshes, with no correction. The electrons' responses are plain r²SCAN's. The spectrum is of independent electrons on a finer mesh, with the empty bands raised by HSE06's shift. Tauc's line is fitted where α is 30,000 to 200,000 per cm, and no gap is given where it ends well below the cells' lowest transitions. The index is at 633 nm, from ε∞ in a finite field, with that spectrum's dispersion.", "check_against_measurements": {"summary": "Against measurements on dense films and bulk glasses of oxides and oxynitrides, this method's mean error, and its root-mean-square error in a change, were: density 1% low and 5% (45 cases); Young's modulus 18% low and 21% (29 cases); index 1% high and 3% (34 cases); dielectric constant κ 3% low and 37% (76 cases); Tauc gap 13% low and 23% (31 cases, and 1 with no value). Over amorphous materials of all sorts, they were 1% high and 2% for 50 bond lengths, and 1% high and 13% for 53 coordination numbers. No formation energy or thermal conductivity was compared.", "properties": {"density": {"bar": "met", "least_change_taken_as_resolved": "12%"}, "Young's modulus": {"bar": "missed, with an error in a change of 21% (23% among films), against a bar of 11% and 64% for predicting no change", "least_change_taken_as_resolved": "26%"}, "refractive index": {"bar": "missed, with an error in a change of 4.1% among films, against a bar of 3.5% and 19% for predicting no change", "least_change_taken_as_resolved": "7%"}, "dielectric constant κ": {"bar": "missed, with an error in a change of 37% (45% among films), against a bar of 15% and 90% for predicting no change", "least_change_taken_as_resolved": "57%"}, "Tauc gap": {"bar": "missed, with an error in a change of 23%, against a bar of 9% and 39% for predicting no change", "least_change_taken_as_resolved": "26%"}, "mean bond length": {"bar": "missed, with an error in a change of 2.7% among films, against a bar of 2% and 22% for predicting no change", "least_change_taken_as_resolved": "4%"}, "mean coordination number": {"bar": "missed, with an error in a change of 13% (15% among films), against a bar of 10% and 69% for predicting no change", "least_change_taken_as_resolved": "17%"}}}, "known_limit": "In the comparison with measurements, five of nine films with much La or Zr had a calculated κ of 1.6 to 1.8 times the measured one, though two of LaLuO₃ had a third too little. So a rise in κ that comes from adding either may not be real.", "atoms_in_the_cell": {"Al": 4, "La": 37, "N": 11, "O": 45}, "density_g_per_cm3": 6.144, "youngs_modulus_gpa": 86.841, "mean_coordination": 5.951, "mean_bond_length_angstrom": 2.443, "formation_energy_ev_per_atom": -3.14, "bulk_modulus_gpa": 80.253, "shear_modulus_gpa": 32.903, "failures": [], "structure_from_the_learned_potential": {"cubic_cell_side_angstrom": 11.83, "positions_angstrom": {"Al": [[11.57, 10.482, 2.725], [1.703, 0.037, 5.526], [7.035, 5.777, 3.18], [8.839, 8.963, 7.895]], "La": [[10.611, 10.261, 10.74], [3.374, 9.542, 6.362], [5.061, 10.627, 3.579], [9.185, 8.469, 2.722], [8.16, 0.175, 1.336], [4.801, 1.206, 6.968], [11.619, 4.411, 9.336], [0.364, 1.393, 0.25], [11.676, 0.988, 8.041], [6.674, 11.682, 9.612], [11.612, 7.205, 0.349], [6.109, 8.909, 0.714], [8.532, 7.024, 10.279], [4.686, 1.314, 0.374], [2.298, 9.489, 0.986], [0.663, 7.717, 8.525], [3.302, 6.814, 10.735], [0.844, 3.857, 5.837], [8.71, 2.536, 10.542], [2.695, 1.348, 3.146], [6.612, 7.681, 5.809], [8.635, 2.407, 6.772], [10.055, 3.895, 2.46], [4.083, 6.605, 3.099], [5.396, 8.617, 9.015], [10.896, 1.17, 4.084], [1.827, 4.41, 1.518], [6.193, 4.773, 0.282], [3.004, 3.253, 9.445], [7.976, 11.178, 4.962], [0.781, 7.216, 3.892], [11.175, 9.742, 5.874], [3.359, 5.924, 6.808], [6.254, 4.555, 8.363], [2.646, 10.792, 9.607], [9.614, 5.902, 6.056], [6.411, 2.694, 3.559]], "N": [[0.829, 11.256, 4.013], [1.034, 8.77, 10.732], [9.333, 8.278, 0.3], [7.334, 10.135, 2.692], [3.498, 0.128, 5.198], [0.209, 8.822, 2.159], [4.777, 10.809, 8.217], [2.488, 6.665, 1.107], [0.462, 0.052, 10.145], [4.226, 3.751, 7.423], [10.078, 2.704, 8.625]], "O": [[2.061, 5.726, 9.022], [5.43, 6.662, 7.612], [3.066, 8.333, 8.358], [10.605, 7.667, 4.745], [6.986, 1.98, 8.545], [7.805, 4.531, 6.597], [7.785, 4.435, 2.365], [8.561, 1.549, 3.295], [5.244, 0.915, 2.697], [2.572, 0.17, 1.156], [6.791, 2.375, 0.433], [3.915, 1.095, 9.983], [1.257, 8.284, 6.055], [4.242, 8.933, 2.255], [10.064, 10.47, 3.786], [10.92, 11.555, 1.427], [9.965, 0.388, 6.168], [4.067, 9.192, 11.039], [8.844, 0.121, 10.831], [7.722, 9.521, 9.139], [3.804, 3.19, 1.855], [5.95, 9.835, 5.537], [10.837, 6.48, 10.019], [6.19, 11.253, 0.022], [8.075, 6.761, 4.153], [11.536, 5.624, 2.258], [1.132, 2.952, 8.048], [10.452, 3.654, 4.968], [4.254, 7.614, 5.191], [7.768, 4.757, 10.461], [8.444, 7.23, 7.775], [10.232, 2.776, 0.472], [0.887, 1.6, 5.641], [1.26, 3.567, 11.251], [4.588, 4.655, 10.515], [1.397, 11.003, 7.068], [5.699, 5.086, 4.061], [2.255, 5.355, 4.516], [6.124, 7.209, 10.847], [6.64, 1.34, 5.534], [11.647, 5.546, 7.127], [6.231, 6.716, 1.914], [8.67, 9.388, 6.216], [10.516, 9.31, 8.344], [0.606, 2.526, 2.658]]}}, "structure_relaxed_by_dft": {"cubic_cell_side_angstrom": 11.828, "positions_angstrom": {"Al": [[11.571, 10.472, 2.729], [1.705, 0.037, 5.522], [7.036, 5.767, 3.176], [8.834, 8.975, 7.882]], "La": [[10.59, 10.284, 10.724], [3.369, 9.535, 6.365], [5.027, 10.626, 3.572], [9.169, 8.465, 2.729], [8.119, 0.168, 1.337], [4.789, 1.206, 6.97], [11.615, 4.389, 9.336], [0.391, 1.385, 0.253], [11.68, 0.985, 8.035], [6.635, 11.696, 9.638], [11.608, 7.208, 0.353], [6.081, 8.885, 0.718], [8.541, 7.028, 10.261], [4.684, 1.339, 0.392], [2.287, 9.48, 0.975], [0.656, 7.709, 8.515], [3.309, 6.805, 10.71], [0.817, 3.868, 5.831], [8.719, 2.526, 10.537], [2.699, 1.408, 3.183], [6.602, 7.693, 5.791], [8.632, 2.398, 6.776], [10.058, 3.891, 2.437], [4.067, 6.578, 3.096], [5.415, 8.618, 9.001], [10.889, 1.164, 4.079], [1.817, 4.42, 1.5], [6.223, 4.798, 0.273], [3.019, 3.244, 9.442], [7.953, 11.173, 4.935], [0.78, 7.221, 3.913], [11.165, 9.76, 5.856], [3.369, 5.91, 6.795], [6.275, 4.558, 8.363], [2.662, 10.792, 9.617], [9.593, 5.894, 6.053], [6.417, 2.702, 3.6]], "N": [[0.794, 11.217, 4.061], [1.049, 8.737, 10.741], [9.334, 8.264, 0.305], [7.307, 10.115, 2.703], [3.501, 0.142, 5.195], [0.227, 8.819, 2.158], [4.773, 10.799, 8.223], [2.524, 6.642, 1.091], [0.45, 0.046, 10.146], [4.256, 3.747, 7.422], [10.085, 2.688, 8.609]], "O": [[2.059, 5.713, 9.014], [5.429, 6.657, 7.603], [3.075, 8.315, 8.356], [10.592, 7.665, 4.747], [6.994, 1.986, 8.564], [7.787, 4.515, 6.574], [7.797, 4.433, 2.365], [8.556, 1.544, 3.295], [5.291, 0.918, 2.706], [2.582, 0.197, 1.194], [6.793, 2.384, 0.393], [3.933, 1.1, 9.988], [1.253, 8.285, 6.059], [4.213, 8.909, 2.275], [10.05, 10.47, 3.761], [10.944, 11.547, 1.428], [9.984, 0.383, 6.16], [4.088, 9.207, 11.024], [8.819, 0.119, 10.852], [7.728, 9.54, 9.135], [3.788, 3.185, 1.89], [5.921, 9.843, 5.538], [10.841, 6.476, 10.022], [6.156, 11.259, 0.055], [8.058, 6.756, 4.157], [11.53, 5.625, 2.271], [1.14, 2.939, 8.045], [10.439, 3.657, 4.961], [4.239, 7.606, 5.179], [7.798, 4.758, 10.455], [8.434, 7.243, 7.773], [10.269, 2.805, 0.438], [0.923, 1.614, 5.599], [1.287, 3.565, 11.228], [4.566, 4.639, 10.554], [1.401, 11.021, 7.068], [5.692, 5.068, 4.038], [2.246, 5.347, 4.5], [6.136, 7.189, 10.839], [6.651, 1.344, 5.559], [11.63, 5.551, 7.127], [6.234, 6.712, 1.92], [8.653, 9.402, 6.206], [10.513, 9.321, 8.33], [0.599, 2.528, 2.647]]}}, "run_times": ["melt and quench on the learned potential PET-MAD-S 1.6 (with VASP's single points, to correct its pressure), 6 runs (97 to 104 atoms): 5,110 to 9,620 s each on 4 vCPUs (AMD EPYC, Intel Xeon).", "r²SCAN+rVV10 relaxation in VASP, 6 runs (97 to 104 atoms): 504 to 3,760 s each on 16 vCPUs (AMD EPYC, Intel Xeon).", "r²SCAN response to a field in VASP, 4 runs (97 to 99 atoms): 2,138 to 5,522 s each on 16 vCPUs (AMD EPYC, Intel Xeon).", "r²SCAN+rVV10 force constants in VASP, 4 runs (97 to 99 atoms): 1,301 to 1,868 s each on 16 vCPUs (AMD EPYC, Intel Xeon).", "r²SCAN+rVV10 elastic constants in VASP, 6 runs (97 to 104 atoms): 2,280 to 5,053 s each on 16 vCPUs (AMD EPYC, Intel Xeon).", "HSE06 levels in VASP, 4 runs (97 to 99 atoms): 512 to 591 s each on 16 vCPUs (AMD EPYC, Intel Xeon).", "r²SCAN optical spectrum in VASP, 4 runs (97 to 99 atoms): 1,578 to 2,293 s each on 16 vCPUs (AMD EPYC).", "r²SCAN response to a field in VASP (again, by damped steps, as the Born charges had missed their sum rule) (97 atoms): 8,061 s on 16 vCPUs (AMD EPYC)."]}